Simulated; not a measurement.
{"formula": "PbPo", "space_group": "Fm-3m", "property": "Seebeck coefficient against doping and temperature", "of": {"carriers": "electrons"}, "method": {"name": "Boltzmann equation at a constant relaxation time, on HSE06's bands with spin–orbit coupling, as our own script fitted them to its levels and r²SCAN's", "program": "The DFT code and BoltzTraP2 26.3.1", "known_error": "In our tests on five undoped semimetals at 300 K, it had the wrong sign in two, and missed the measured coefficients by 8 to 79 μV/K, while it gave another, Fe₂VAl, a false gap of about 1 eV. In later tests with the DFT code on ScAs and WSi₂, whose bands overlap by over 1 eV, it had the right signs, and missed their small coefficients by up to 7 μV/K. In our tests on 16 doped crystals with gaps under 1 eV in r²SCAN, it missed 66 measured coefficients by 20 μV/K in the median, and nine in ten by under 70."}, "notes": ["BoltzTraP2 interpolated the bands from 434 k-points that symmetry leaves distinct, and misses further points near the edges by about 1 meV.", "Each mass is that of one parabolic band with as many electrons and the same conductivity or Seebeck coefficient. Those are of the electrons alone, and count the undoped crystal's own among them.", "While one sign of carrier conducts, the coefficient depends on how the relaxation time changes with energy, and not on its length. The second set of values has scattering in proportion to the density of states, which in doped crystals missed measurements by more, nearly always falling short, and sometimes had the wrong sign. Among undoped semimetals it had the measured sign in CoSi, NbP, NbAs, TaAs and ScAs, but on r²SCAN's bands not in Fe₂VAl.", "Doping only moves the Fermi level in the static crystal's bands, which is crude at 10²¹ per cm³. Phonon drag and polarons are left out, and whether the crystal can be so doped or so heated isn't calculated.", "The remaining notes are on the crystal's structure and ground state.", "Rough estimates, from structures that learned potentials relaxed, put some other structures of this formula higher, and DFT didn't calculate them.", "Nearly all the compounds of Po from which the hull is built are copies of like elements' compounds, so a missing competing phase is likelier than usual.", "Without spin–orbit coupling, the gap in r²SCAN+rVV10 of a compound of Pb, Bi or Po can be far wider than the real one, as it is in PbTe and Bi₂Te₃.", "With spin–orbit coupling a gap in r²SCAN+rVV10 is usually too narrow, so it needn't be nearer the real one than the gap without."], "caution": "Some of these results are doubtful; see the notes after them.", "values": {"net_doping_per_cm3": [1e+18, 1e+19, 1e+20, 1e+21], "seebeck_coefficient_microvolt_per_K": {"300 K": [62, 31, -83, -29], "600 K": [53, 41, -63, -52], "900 K": [40, 34, -28, -74]}, "seebeck_coefficient_with_scattering_by_density_of_states_microvolt_per_K": {"300 K": [24, 5, -59, -2], "600 K": [2, -4, -48, -6], "900 K": [-10, -12, -32, -12]}, "conductivity_over_relaxation_time_1e18_per_ohm_m_s": {"300 K": [14, 14, 28, 200], "600 K": [33, 32, 37, 190], "900 K": [54, 54, 55, 180]}, "undoped_seebeck_coefficient_microvolt_per_K": {"300 K": 65, "600 K": 55, "900 K": 40}, "undoped_seebeck_coefficient_with_scattering_by_density_of_states_microvolt_per_K": {"300 K": 26, "600 K": 2, "900 K": -10}, "undoped_conductivity_over_relaxation_time_1e18_per_ohm_m_s": {"300 K": 15, "600 K": 33, "900 K": 54}, "undoped_carriers_of_each_sign_per_cm3": {"300 K": 1.9e+19, "600 K": 5.1e+19, "900 K": 9.9e+19}, "fermi_level_above_the_conduction_band_bottom_eV": {"300 K": [0.02, 0.03, 0.1, 0.42], "600 K": [0.03, 0.04, 0.1, 0.41], "900 K": [0.04, 0.05, 0.09, 0.39]}, "conductivity_mass_in_electron_masses": {"300 K": [0.1, 0.1, 0.1, 0.14], "600 K": [0.11, 0.11, 0.11, 0.15], "900 K": [0.12, 0.12, 0.12, 0.15]}, "seebeck_mass_in_electron_masses": {"300 K": [0.75, 0.75, 0.72, 0.96], "600 K": [0.72, 0.72, 0.72, 0.89], "900 K": [0.74, 0.74, 0.75, 0.87]}, "highest_power_factor_over_relaxation_time_1e10_W_per_m_K2_s": {"300 K": 20, "600 K": 56, "900 K": 100}, "doping_at_that_power_factor_per_cm3": {"300 K": 1e+20, "600 K": 6e+20, "900 K": 8e+20}, "seebeck_coefficient_at_that_power_factor_microvolt_per_K": {"300 K": -78, "600 K": -65, "900 K": -83}, "overlap_of_these_bands_eV": 0.03}, "structure": {"cell": {"a": 6.618}, "sites": [["Pb", "4a", 0, 0, 0], ["Po", "4b", 0.5, 0.5, 0.5]], "relaxed_in": "r²SCAN+rVV10", "starting_structure": "a measured one from the Crystallography Open Database"}, "ground_state": {"method": "r²SCAN+rVV10", "program": "dft", "energy_above_hull_meV_per_atom": 0, "magnetic_order": "none"}, "notes_on_the_results": {"notes": ["The bands are r²SCAN's, corrected by a fit to HSE06's own levels at 58 k-points. Near the edges the fit misses a point that is left out of it by about 2 meV, on average.", "The bands have an overlap of 0.03 eV, against an overlap of 0.03 eV in r²SCAN with spin–orbit coupling. A narrow gap or an overlap can change much with the method, and these results with it.", "Within 0.3 eV of their bottom, the conduction bands have minima at a point near k = (0.41, 0.41, 0.41) (8 valleys). Here k is in the reciprocal axes of the conventional cell. Valleys with a barrier of under 15 meV between them count as one.", "The undoped crystal's own electrons and holes change the coefficient by 10 μV/K or more up to 10²⁰ per cm³ at 300 K, up to 10²⁰ at 600 K and up to 10²⁰ at 900 K, and the second set's often at heavier doping and lower temperature too. Those values, of which some even have their sign reversed, hang on the overlap, and on giving electrons and holes the same relaxation time.", "The undoped values hang on the overlap, and the coefficient above all on the assumption that electrons and holes have the same relaxation time. At 900 K the two sets disagree even in its sign, so the bands alone don't settle it.", "The highest power factor is sought among the dopings of 10¹⁷ to 10²¹ per cm³ that give the coefficient the carriers' own sign, and leave the Fermi level within 0.5 eV of the overlap. At 300, 600 and 900 K its coefficient is under 100 μV/K in size, so the carriers' own conduction of heat would leave a poor thermoelectric."]}, "run_times": {"this_property": ["r²SCAN single point, 2 runs (2 atoms): 2 s (5×5×5 k-mesh) and 2 s (8×8×8 k-mesh) on 4 vCPUs (AMD EPYC).", "r²SCAN single point with band energies, 2 runs (2 atoms, 7×7×7 k-mesh): 2 s (bands at 15 k-points) and 3 s (bands at 72 k-points) on 4 vCPUs (AMD EPYC).", "r²SCAN+SOC single point with band energies, 5 runs (2 atoms, 6×6×6 k-mesh): from 9 s (bands at 10 k-points) to 63 s (bands at 118 k-points) on 4 vCPUs, summing to 2.4 min.", "Gaussian-process model of a hybrid's correction to the bands, 3 runs: 2 s each on 4 vCPUs (AMD EPYC), summing to 6 s.", "HSE06+SOC single point with band energies, 2 runs (2 atoms, 5×5×5 k-mesh, light settings): 2.6 min (bands at 28 k-points) and 3.5 min (bands at 20 k-points) on 16 vCPUs (Intel Xeon).", "BoltzTraP2, band interpolation and Boltzmann transport (2 atoms, 4 bands, 434 irreducible k-points): 20 s on 4 vCPUs (AMD EPYC).", "BoltzTraP2, band interpolation and search for valleys (2 atoms, 4 bands, 434 irreducible k-points): 18 s on 4 vCPUs (AMD EPYC).", "Together these used 1.8 vCPU-hours."]}}